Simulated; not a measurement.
{"material": "Zr(0001) on ScN(001) (rock salt structure)", "family": "metal films on covalent crystals", "design": {"metal": "Zr(0001)", "substrate": "ScN(001)"}, "interface": "Zr(0001) on ScN(001) (rock salt structure)", "metal_structure": "hcp", "model": "A clean film on a clean face, at 0 K. It is strained to a common cell with at least six of its atoms to a layer, and never to a smaller one or a multiple of that, even where the two lattices match, so it usually meets the face at many different sites. The work of adhesion is the work to part them, or twice the metal's surface energy if that is less. The contact angle follows from it by the Young–Dupré equation.", "method": "r²SCAN+rVV10 with PAW at 450 eV, in the DFT code. The learned potential PET-MAD searched for the face's reconstruction and the film's placing, and DFT relaxed the lowest that it found, with the ceramic's lower half held and the film's outer layers rigid. There is no dipole correction. Each material's crystal and surface energy, and an insulator's band edges, were calculated once beforehand, and aren't among this design's timed runs.", "check_against_measurements": {"summary": "This method failed its check. The work of adhesion was compared with published wetting, mostly read at second hand. Nearly all is of liquid drops, whose works were divided by 0.78, the median ratio of the liquids' measured tensions to the calculated surface energies. On 27 pairs, changes were 0.65 J/m² off, where 0.45 was allowed and predicting none gives 0.61, and the values were 0.7 J/m² too high on average, perhaps because the measured faces were oxidised. Changes of metal on one crystal were 0.44 off, against 0.70, and changes of crystal 0.92, against 0.36. The angle was not scored, and the height and the barrier are unchecked. Only six of the listed crystals were compared, and no film of Sb, Bi or a compound.", "properties": {}}, "warnings": ["A barrier below about 1 eV may be no barrier at all, since r²SCAN's Fermi level stops near its own conduction edge, which lies up to 0.8 eV below HSE06's."], "caution": "Some of these results are doubtful; see the notes after them.", "work_of_adhesion_J_per_m2": 2.31, "work_to_part_J_per_m2": 2.31, "work_to_part_before_sides_relax_J_per_m2": 3.43, "work_to_part_by_PET_MAD_J_per_m2": 2.12, "given_back_as_sides_relax_J_per_m2": {"film": 0.92, "ceramic": 0.21}, "contact_angle_degrees": 79, "metal_surface_energy_J_per_m2": 1.95, "ceramic_surface_energy_mean_of_both_faces_J_per_m2": 1.58, "first_layer_above_highest_ceramic_atom_angstrom": 2.3, "first_layer_to_nearest_ceramic_atom": {"Zr–Sc": {"least_angstrom": 3.03, "mean_angstrom": 3.18, "film_atoms": 12, "film_atoms_near_the_least": 12, "near_means_within_angstrom": 0.35}, "Zr–N": {"least_angstrom": 2.19, "mean_angstrom": 2.38, "film_atoms": 12, "film_atoms_near_the_least": 11, "near_means_within_angstrom": 0.35}}, "in_the_top_angstrom_of_a_cell_of_the_bare_face": "1 N and 1 Sc", "area_angstrom2": 110.8, "film_principal_strains": [0.0391, -0.0183], "angle_as_laid_between_film_shortest_in_plane_bond_and_face_shortest_repeat_degrees": 14.0, "k_mesh": [3, 3, 1], "electron_barrier_with_HSE06_edges_eV": -0.42, "ceramic_HSE06_gap_on_its_mesh_eV": 0.91, "barrier_range_over_the_middle_atoms_eV": 0.46, "barrier_definition": "The bulk's HSE06 conduction edge, lined up on the electrostatic potential at the slab's middle atoms, less the slab's r²SCAN+rVV10 Fermi level. The range is the span of those atoms' line-ups. That span is between single sites of a thin, relaxed slab, and isn't the mean's error. In 173 test designs the innermost atoms alone moved the mean by at most about 0.25 eV.", "bulk_HSE06_and_r2SCAN_edges_seconds_on_16_CPUs": 4, "crystals": ["ScN is indexed in Fm-3m, with a = 4.489 Å, as DFT relaxed it. It started from the Crystallography Open Database's entry 1539297, which PET-MAD relaxed first."], "structure_relaxed_by_PET_MAD": {"cell_angstrom": [[3.174, 9.523, 0.0], [-9.523, 6.349, 0.0], [0.0, 0.0, 27.854]], "elements": ["Sc", "Sc", "Sc", "Sc", "Sc", "Sc", "Sc", "Sc", "Sc", "Sc", "Sc", "N", "N", "N", "N", "N", "N", "N", "N", "N", "N", "N", "Sc", "Sc", "Sc", "Sc", "Sc", "Sc", "Sc", "Sc", "Sc", "Sc", "Sc", "N", "N", "N", "N", "N", "N", "N", "N", "N", "N", "N", "Sc", "Sc", "Sc", "Sc", "Sc", "Sc", "Sc", "Sc", "Sc", "Sc", "Sc", "N", "N", "N", "N", "N", "N", "N", "N", "N", "N", "N", "Sc", "Sc", "Sc", "Sc", "Sc", "Sc", "Sc", "Sc", "Sc", "Sc", "Sc", "N", "N", "N", "N", "N", "N", "N", "N", "N", "N", "N", "Zr", "Zr", "Zr", "Zr", "Zr", "Zr", "Zr", "Zr", "Zr", "Zr", "Zr", "Zr", "Zr", "Zr", "Zr", "Zr", "Zr", "Zr", "Zr", "Zr", "Zr", "Zr", "Zr", "Zr", "Zr", "Zr", "Zr", "Zr", "Zr", "Zr", "Zr", "Zr", "Zr", "Zr", "Zr", "Zr", "Zr", "Zr", "Zr", "Zr", "Zr", "Zr", "Zr", "Zr", "Zr", "Zr", "Zr", "Zr"], "positions_angstrom": [[-4.761, 7.936, 5.506], [-4.761, 11.11, 5.506], [-4.761, 14.284, 5.506], [-1.587, 4.761, 5.506], [-1.587, 7.936, 5.506], [-1.587, 11.11, 5.506], [-4.761, 4.761, 5.506], [-7.936, 7.936, 5.506], [-7.936, 11.11, 5.506], [1.587, 7.936, 5.506], [-1.587, 1.587, 5.506], [-6.349, 6.349, 5.5], [-6.349, 9.523, 5.5], [-6.349, 12.698, 5.5], [-3.174, 3.175, 5.5], [-3.174, 6.349, 5.5], [-3.174, 9.523, 5.5], [-3.174, 12.698, 5.5], [-0.0, 0.0, 5.5], [-0.0, 3.175, 5.5], [-0.0, 6.349, 5.5], [-0.0, 9.523, 5.5], [-6.349, 6.349, 7.69], [-6.349, 9.523, 7.69], [-6.349, 12.697, 7.69], [-3.174, 3.174, 7.69], [-3.174, 6.349, 7.69], [-3.174, 9.523, 7.69], [-3.174, 12.697, 7.69], [0.0, 0.0, 7.69], [0.0, 3.174, 7.69], [0.0, 6.349, 7.69], [0.0, 9.523, 7.69], [-4.762, 7.936, 7.69], [-4.762, 11.11, 7.69], [-4.762, 14.285, 7.69], [-1.587, 4.762, 7.69], [-1.587, 7.936, 7.69], [-1.587, 11.11, 7.69], [-4.762, 4.762, 7.69], [-7.936, 7.936, 7.69], [1.587, 4.762, 7.69], [1.587, 7.936, 7.69], [-1.587, 1.587, 7.69], [-4.757, 7.941, 9.924], [-4.755, 11.105, 9.925], [-4.758, 14.288, 9.907], [-1.588, 4.765, 9.906], [-1.595, 7.941, 9.924], [-1.599, 11.093, 9.925], [-4.758, 4.756, 9.911], [-7.934, 7.944, 9.905], [1.593, 4.767, 9.907], [1.59, 7.941, 9.907], [-1.589, 1.586, 9.903], [-6.35, 6.348, 9.932], [-6.347, 9.528, 9.958], [-6.346, 12.705, 9.94], [-3.176, 3.168, 9.938], [-3.175, 6.348, 9.954], [-3.178, 9.519, 9.978], [-3.173, 12.693, 9.952], [0.002, 0.006, 9.935], [0.0, 3.179, 9.93], [0.003, 6.35, 9.936], [-0.003, 9.52, 9.949], [-6.356, 6.342, 12.079], [-6.35, 9.545, 12.124], [-6.347, 12.734, 12.092], [-3.162, 3.155, 12.081], [-3.165, 6.336, 12.114], [-3.192, 9.498, 12.219], [-3.168, 12.694, 12.11], [-9.521, 6.367, 12.092], [-0.006, 3.187, 12.074], [0.018, 6.347, 12.082], [0.017, 9.514, 12.112], [-4.782, 7.912, 12.253], [-4.777, 11.129, 12.252], [-4.748, 14.314, 12.245], [-1.586, 4.752, 12.227], [-1.577, 7.908, 12.246], [-1.588, 11.09, 12.268], [-4.742, 4.736, 12.229], [-7.949, 7.968, 12.228], [1.582, 4.779, 12.237], [1.609, 7.945, 12.236], [-1.587, 1.593, 12.223], [-9.752, 25.179, 15.654], [-7.714, 23.654, 14.45], [-4.838, 20.71, 14.455], [-14.364, 23.913, 14.409], [-11.382, 23.521, 14.448], [-7.907, 20.544, 14.451], [-7.881, 17.47, 14.455], [-14.206, 20.788, 14.461], [-7.874, 30.056, 14.42], [-7.846, 26.992, 14.474], [-4.664, 23.835, 14.477], [-11.238, 27.243, 14.452], [-9.777, 27.434, 17.257], [-7.571, 24.953, 17.304], [-5.871, 22.283, 17.088], [-12.956, 26.163, 17.07], [-11.311, 23.763, 17.511], [-9.062, 21.932, 16.99], [-6.634, 19.203, 17.052], [-14.344, 23.052, 17.298], [-12.147, 20.804, 17.238], [-9.694, 18.745, 17.029], [-4.641, 25.59, 17.233], [-12.292, 29.295, 17.123], [-9.728, 25.261, 19.785], [-7.612, 22.88, 19.785], [-5.496, 20.5, 19.785], [-12.902, 24.467, 19.785], [-10.786, 22.087, 19.785], [-8.67, 19.706, 19.785], [-6.554, 17.325, 19.785], [-13.96, 21.293, 19.785], [-8.67, 28.435, 19.785], [-6.554, 26.055, 19.785], [-4.437, 23.674, 19.785], [-11.844, 27.642, 19.785], [-10.081, 27.113, 22.354], [-7.964, 24.732, 22.354], [-5.848, 22.351, 22.354], [-13.255, 26.319, 22.354], [-11.139, 23.938, 22.354], [-9.023, 21.558, 22.354], [-6.906, 19.177, 22.354], [-14.313, 23.145, 22.354], [-12.197, 20.764, 22.354], [-10.081, 18.383, 22.354], [-4.79, 25.526, 22.354], [-12.197, 29.494, 22.354]]}, "structure_relaxed_by_DFT": {"cell_angstrom": [[3.174, 9.523, 0.0], [-9.523, 6.349, 0.0], [0.0, 0.0, 27.854]], "elements": ["Sc", "Sc", "Sc", "Sc", "Sc", "Sc", "Sc", "Sc", "Sc", "Sc", "Sc", "N", "N", "N", "N", "N", "N", "N", "N", "N", "N", "N", "Sc", "Sc", "Sc", "Sc", "Sc", "Sc", "Sc", "Sc", "Sc", "Sc", "Sc", "N", "N", "N", "N", "N", "N", "N", "N", "N", "N", "N", "Sc", "Sc", "Sc", "Sc", "Sc", "Sc", "Sc", "Sc", "Sc", "Sc", "Sc", "N", "N", "N", "N", "N", "N", "N", "N", "N", "N", "N", "Sc", "Sc", "Sc", "Sc", "Sc", "Sc", "Sc", "Sc", "Sc", "Sc", "Sc", "N", "N", "N", "N", "N", "N", "N", "N", "N", "N", "N", "Zr", "Zr", "Zr", "Zr", "Zr", "Zr", "Zr", "Zr", "Zr", "Zr", "Zr", "Zr", "Zr", "Zr", "Zr", "Zr", "Zr", "Zr", "Zr", "Zr", "Zr", "Zr", "Zr", "Zr", "Zr", "Zr", "Zr", "Zr", "Zr", "Zr", "Zr", "Zr", "Zr", "Zr", "Zr", "Zr", "Zr", "Zr", "Zr", "Zr", "Zr", "Zr", "Zr", "Zr", "Zr", "Zr", "Zr", "Zr"], "positions_angstrom": [[-4.761, 7.936, 5.506], [-4.761, 11.11, 5.506], [-4.761, 14.284, 5.506], [-1.587, 4.761, 5.506], [-1.587, 7.936, 5.506], [-1.587, 11.11, 5.506], [-4.761, 4.761, 5.506], [-7.936, 7.936, 5.506], [-7.936, 11.11, 5.506], [1.587, 7.936, 5.506], [-1.587, 1.587, 5.506], [-6.349, 6.349, 5.5], [-6.349, 9.523, 5.5], [-6.349, 12.698, 5.5], [-3.174, 3.175, 5.5], [-3.174, 6.349, 5.5], [-3.174, 9.523, 5.5], [-3.174, 12.698, 5.5], [-0.0, 0.0, 5.5], [-0.0, 3.175, 5.5], [-0.0, 6.349, 5.5], [-0.0, 9.523, 5.5], [-6.349, 6.349, 7.69], [-6.349, 9.523, 7.69], [-6.349, 12.697, 7.69], [-3.174, 3.174, 7.69], [-3.174, 6.349, 7.69], [-3.174, 9.523, 7.69], [-3.174, 12.697, 7.69], [0.0, 0.0, 7.69], [0.0, 3.174, 7.69], [0.0, 6.349, 7.69], [0.0, 9.523, 7.69], [-4.762, 7.936, 7.69], [-4.762, 11.11, 7.69], [-4.762, 14.285, 7.69], [-1.587, 4.762, 7.69], [-1.587, 7.936, 7.69], [-1.587, 11.11, 7.69], [-4.762, 4.762, 7.69], [-7.936, 7.936, 7.69], [1.587, 4.762, 7.69], [1.587, 7.936, 7.69], [-1.587, 1.587, 7.69], [-4.755, 7.941, 9.935], [-4.758, 11.096, 9.93], [-4.765, 14.28, 9.905], [-1.59, 4.761, 9.909], [-1.601, 7.938, 9.932], [-1.605, 11.086, 9.93], [-4.762, 4.752, 9.908], [-7.939, 7.94, 9.907], [1.589, 4.76, 9.908], [1.584, 7.934, 9.907], [-1.594, 1.582, 9.908], [-6.353, 6.343, 9.946], [-6.352, 9.523, 9.974], [-6.353, 12.697, 9.952], [-3.178, 3.17, 9.952], [-3.178, 6.342, 9.973], [-3.182, 9.513, 9.986], [-3.178, 12.689, 9.963], [-0.002, 0.001, 9.946], [-0.002, 3.175, 9.95], [0.0, 6.341, 9.953], [-0.005, 9.516, 9.96], [-6.366, 6.333, 12.078], [-6.354, 9.532, 12.13], [-6.359, 12.722, 12.098], [-3.171, 3.155, 12.089], [-3.176, 6.336, 12.128], [-3.203, 9.491, 12.259], [-3.188, 12.679, 12.109], [-9.532, 6.349, 12.094], [-0.014, 3.179, 12.095], [0.015, 6.333, 12.095], [0.005, 9.501, 12.112], [-4.796, 7.898, 12.254], [-4.794, 11.127, 12.258], [-4.755, 14.304, 12.243], [-1.597, 4.744, 12.256], [-1.573, 7.894, 12.255], [-1.588, 11.089, 12.266], [-4.754, 4.729, 12.254], [-7.958, 7.958, 12.244], [1.573, 4.765, 12.271], [1.605, 7.932, 12.241], [-1.598, 1.58, 12.233], [-9.72, 25.212, 15.536], [-7.687, 23.641, 14.473], [-4.879, 20.686, 14.534], [-14.387, 23.867, 14.433], [-11.41, 23.502, 14.486], [-7.945, 20.511, 14.515], [-7.891, 17.442, 14.479], [-14.217, 20.786, 14.484], [-7.931, 30.036, 14.456], [-7.833, 26.998, 14.485], [-4.638, 23.829, 14.523], [-11.278, 27.262, 14.48], [-9.771, 27.459, 17.237], [-7.558, 24.971, 17.298], [-5.83, 22.336, 17.09], [-12.937, 26.171, 17.061], [-11.216, 23.834, 17.488], [-9.033, 21.929, 16.965], [-6.647, 19.239, 17.042], [-14.292, 23.116, 17.312], [-12.107, 20.836, 17.254], [-9.674, 18.778, 17.011], [-4.602, 25.63, 17.233], [-12.225, 29.344, 17.171], [-9.708, 25.289, 19.762], [-7.592, 22.908, 19.762], [-5.476, 20.528, 19.762], [-12.882, 24.496, 19.762], [-10.766, 22.115, 19.762], [-8.65, 19.734, 19.762], [-6.534, 17.353, 19.762], [-13.94, 21.321, 19.762], [-8.65, 28.464, 19.762], [-6.534, 26.083, 19.762], [-4.418, 23.702, 19.762], [-11.824, 27.67, 19.762], [-10.061, 27.141, 22.331], [-7.945, 24.76, 22.331], [-5.828, 22.379, 22.331], [-13.235, 26.347, 22.331], [-11.119, 23.967, 22.331], [-9.003, 21.586, 22.331], [-6.886, 19.205, 22.331], [-14.293, 23.173, 22.331], [-12.177, 20.792, 22.331], [-10.061, 18.412, 22.331], [-4.77, 25.554, 22.331], [-12.177, 29.522, 22.331]]}, "notes_on_the_results": {"known_limit": "The size of a negative barrier is unsure. Such a value says only that this method finds no barrier, with r²SCAN+rVV10's Fermi level above even HSE06's bulk conduction edge. Electrons can then enter the ceramic and bend its bands over 1 to 3 nm, so the value depends on the depth at which it's read, which here is the middle of a thin slab. On TiO₂ and titanates, and less so on NaTaO₃ and WO₃, a negative value may come more from the line-up than from bending, as it depends on which atoms place the edge. Which atoms place the edge correctly wasn't established.", "warnings": ["The first layer's atoms have moved sideways against one another by 1.0 Å in rms, so that layer has turned or rearranged under the rest of the film, and the results are for that structure. In PET-MAD this placing takes 2.12 J/m² to part, against a median of 2.12 for all 16.", "With so narrow a gap in HSE06, the slab probably has next to none in r²SCAN, so the barrier means little."]}, "run_times": ["search of a film's placings with PET-MAD (136 atoms): 118 s on 16 vCPUs (AMD EPYC).", "r²SCAN+rVV10 relaxation of a slab, 7 runs (48 to 136 atoms): 76 to 2,421 s each on 16 vCPUs (Intel Xeon).", "r²SCAN+rVV10 levels of a slab (136 atoms): 176 s on 16 vCPUs (Intel Xeon)."]}